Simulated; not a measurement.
{"material": "amorphous Zr₀.₈Si₀.₂O₂ on InP", "family": "amorphous insulators on silicon, germanium and other cubic channels", "design": {"channel": "InP", "host": "Zr", "guest": "Si", "share": 0.2, "nitrogen": 0}, "what": "one cell of amorphous Zr₀.₈Si₀.₂O₂", "formula": "Zr28O70Si7", "method": "Quenched from the melt with the learned potential PET-MAD, which also gave the vibrations, and relaxed with its cell in r²SCAN (our DFT code). The gap with vibrations is from one snapshot, so its difference from the gap at rest is noisy. A gap is at Γ. It passes over one filled level for every 20 anions, and up to as many empty ones that are spread over fewer than ten atoms. The optical permittivity is from r²SCAN in VASP.", "check_against_measurements": {"summary": "This method failed its check, against internal photoemission from one group on 12 channels and photoemission from seven groups on silicon. Between channels, a change in the insulator's conduction edge over the channel's valence edge was 0.68 eV off (root mean square), where 0.5 was allowed and predicting no change gives 0.70. A change of insulator was 0.69 eV off for electrons, against 0.64, and 0.87 for holes, against 0.92. Without silica, both were about twice as far off as predicting no change. Against internal photoemission, the conduction edges of insulators other than silica lay 0.5 eV too low on silicon, on average, and 0.5 eV too high on germanium. Barriers for holes were 0.7 eV too high on average, and Al₂O₃'s and HfO₂'s on silicon 0.9 to 2.3 eV too high. Nine of the alloy channels weren't compared, SiGe among them. The channel's gap, which the barrier for electrons subtracts, is unchecked, as are the density, the permittivity and the bonds.", "properties": {}}, "caveats": ["By our own rule, a cell is partly crystallised if its cations' strongest Bragg peak is over half a perfect crystal's. Glassy ones have 0.15 to 0.4 of it, and some lie between.", "The hybrid's gaps of these glasses can miss those of real films by about 2 eV either way. Silica's is 9.9 eV against a measured 8.9 (Afanas'ev and Stesmans, 2000)."], "quench_ps": 14.4, "partly_crystallised": false, "density_g_cm3": 4.643, "optical_permittivity_zz": 4.001, "gap_ev": {"r2scan": 4.625, "hse06": 5.727, "dielectric_dependent_pbe0": 6.497, "dielectric_dependent_pbe0_with_vibrations": 6.178}, "cations": {"Si": {"anions_around": 4.0, "median_bond_angstrom": 1.632}, "Zr": {"anions_around": 6.357, "median_bond_angstrom": 2.125}}, "largest_force_left_ev_angstrom": 0.031, "structure_from_learned_potential": {"lattice_angstrom": [[11.109, 0.0, 0.0], [0.0, 11.109, 0.0], [0.0, 0.0, 11.109]], "sites_fractional": [["O", 0.3558, 0.3725, 0.6741], ["O", 0.5392, 0.5408, 0.7994], ["O", 0.8071, 0.3903, 0.3818], ["O", 0.2542, 0.1627, 0.6506], ["O", 0.3714, 0.4299, 0.9507], ["O", 0.8787, 0.4383, 0.7219], ["Zr", 0.138, 0.9337, 0.1459], ["Zr", 0.6469, 0.9676, 0.0573], ["Zr", 0.324, 0.8927, 0.3789], ["Zr", 0.2429, 0.2893, 0.8142], ["Zr", 0.5986, 0.9762, 0.6497], ["Si", 0.6775, 0.7419, 0.8378], ["Zr", 0.5654, 0.2296, 0.7998], ["O", 0.3904, 0.6349, 0.6236], ["O", 0.2564, 0.5125, 0.4244], ["O", 0.2373, 0.5068, 0.1497], ["Zr", 0.3412, 0.5918, 0.2704], ["O", 0.2114, 0.1082, 0.0875], ["O", 0.8408, 0.5893, 0.5419], ["Zr", 0.6348, 0.4362, 0.3103], ["O", 0.6143, 0.7958, 0.537], ["O", 0.9924, 0.0442, 0.1361], ["Zr", 0.7511, 0.2483, 0.0462], ["Si", 0.281, 0.4006, 0.0643], ["O", 0.7788, 0.696, 0.7435], ["O", 0.6352, 0.3474, 0.9351], ["O", 0.8814, 0.2671, 0.1687], ["O", 0.8977, 0.2864, 0.9371], ["O", 0.2006, 0.0031, 0.3008], ["O", 0.5703, 0.8141, 0.1253], ["Zr", 0.3718, 0.7696, 0.7253], ["Zr", 0.8724, 0.0629, 0.5479], ["O", 0.4922, 0.1422, 0.6444], ["Zr", 0.9697, 0.5953, 0.696], ["O", 0.3465, 0.2912, 0.1386], ["O", 0.2008, 0.8379, 0.4984], ["O", 0.0501, 0.4238, 0.4375], ["O", 0.3257, 0.7179, 0.8902], ["Zr", 0.4905, 0.4854, 0.6398], ["O", 0.4192, 0.0852, 0.2302], ["O", 0.6642, 0.6556, 0.9573], ["O", 0.3707, 0.0593, 0.4593], ["O", 0.1018, 0.5962, 0.5745], ["Zr", 0.541, 0.5069, 0.9758], ["O", 0.0852, 0.7358, 0.0897], ["O", 0.6915, 0.0363, 0.2317], ["O", 0.6696, 0.0683, 0.5068], ["Si", 0.5585, 0.773, 0.401], ["O", 0.8841, 0.641, 0.1954], ["O", 0.5213, 0.9093, 0.3616], ["Si", 0.1003, 0.8615, 0.6039], ["O", 0.0089, 0.8434, 0.2649], ["O", 0.1163, 0.3567, 0.696], ["Zr", 0.7998, 0.7659, 0.5542], ["O", 0.8993, 0.1146, 0.371], ["O", 0.4649, 0.4805, 0.2953], ["O", 0.5561, 0.7982, 0.7717], ["O", 0.7211, 0.8664, 0.9068], ["O", 0.8809, 0.1174, 0.7333], ["O", 0.0911, 0.6366, 0.3194], ["Zr", 0.9614, 0.2753, 0.7598], ["O", 0.5854, 0.1505, 0.0425], ["O", 0.9781, 0.7768, 0.6215], ["O", 0.4224, 0.7183, 0.3972], ["O", 0.4005, 0.9434, 0.6525], ["O", 0.6368, 0.342, 0.678], ["Zr", 0.1282, 0.7712, 0.9039], ["Zr", 0.2168, 0.3327, 0.5248], ["Zr", 0.8678, 0.9664, 0.2606], ["Zr", 0.0426, 0.2133, 0.0536], ["O", 0.1682, 0.3467, 0.9856], ["O", 0.7992, 0.0761, 0.9931], ["Si", 0.1162, 0.5538, 0.4374], ["Zr", 0.3961, 0.7942, 0.0518], ["O", 0.4449, 0.6212, 0.0952], ["Zr", 0.3974, 0.1238, 0.0483], ["O", 0.656, 0.6921, 0.3272], ["Zr", 0.5662, 0.1004, 0.3459], ["O", 0.1252, 0.2097, 0.43], ["O", 0.3442, 0.2853, 0.4117], ["O", 0.0947, 0.1845, 0.8601], ["Si", 0.0116, 0.7045, 0.2136], ["O", 0.301, 0.8004, 0.2133], ["O", 0.6488, 0.0728, 0.7963], ["Zr", 0.9622, 0.2846, 0.3461], ["O", 0.9978, 0.8936, 0.8889], ["O", 0.0359, 0.991, 0.5866], ["O", 0.6118, 0.263, 0.2879], ["O", 0.4658, 0.9592, 0.9937], ["O", 0.8911, 0.2577, 0.562], ["O", 0.054, 0.6203, 0.8467], ["Zr", 0.7123, 0.6895, 0.1475], ["O", 0.6665, 0.4989, 0.1377], ["O", 0.3943, 0.1957, 0.8735], ["O", 0.1833, 0.8294, 0.7254], ["Zr", 0.8521, 0.9794, 0.8447], ["Zr", 0.2547, 0.1868, 0.2898], ["Si", 0.3645, 0.0831, 0.6043], ["O", 0.7816, 0.9246, 0.6652], ["O", 0.1032, 0.2779, 0.216], ["O", 0.7937, 0.8559, 0.1335], ["O", 0.6124, 0.4813, 0.496], ["O", 0.2374, 0.8912, 0.002], ["O", 0.8396, 0.8953, 0.4324], ["Zr", 0.7768, 0.412, 0.5634]]}, "structure_after_r2scan": {"lattice_angstrom": [[11.082, 0.056, 0.171], [0.056, 11.559, 0.072], [0.171, 0.072, 10.812]], "sites_fractional": [["O", 0.3418, 0.3686, 0.6737], ["O", 0.549, 0.5304, 0.8035], ["O", 0.8017, 0.3895, 0.3797], ["O", 0.2536, 0.1249, 0.6937], ["O", 0.3935, 0.4314, 0.9821], ["O", 0.8777, 0.4375, 0.7217], ["Zr", 0.1476, 0.9399, 0.1331], ["Zr", 0.645, 0.9664, 0.0505], ["Zr", 0.3265, 0.9058, 0.3705], ["Zr", 0.2352, 0.2624, 0.8088], ["Zr", 0.6018, 0.9787, 0.647], ["Si", 0.6767, 0.7447, 0.8424], ["Zr", 0.5739, 0.2194, 0.8171], ["O", 0.4016, 0.6221, 0.6218], ["O", 0.2502, 0.5262, 0.4239], ["O", 0.2394, 0.4951, 0.1644], ["Zr", 0.3454, 0.5989, 0.2627], ["O", 0.2165, 0.1024, 0.0678], ["O", 0.8265, 0.5901, 0.539], ["Zr", 0.6314, 0.4294, 0.3094], ["O", 0.6078, 0.8052, 0.5488], ["O", 0.998, 0.0465, 0.1256], ["Zr", 0.7471, 0.235, 0.0611], ["Si", 0.285, 0.3917, 0.0768], ["O", 0.7755, 0.7028, 0.7379], ["O", 0.6421, 0.3451, 0.9534], ["O", 0.8843, 0.2612, 0.1763], ["O", 0.8881, 0.2808, 0.9413], ["O", 0.2, 0.0106, 0.2954], ["O", 0.5693, 0.8169, 0.1204], ["Zr", 0.3754, 0.7605, 0.7127], ["Zr", 0.8777, 0.0572, 0.5441], ["O", 0.4893, 0.1315, 0.6527], ["Zr", 0.9481, 0.5992, 0.7006], ["O", 0.3408, 0.2805, 0.154], ["O", 0.2005, 0.833, 0.4803], ["O", 0.0469, 0.4328, 0.4131], ["O", 0.3195, 0.7119, 0.8799], ["Zr", 0.487, 0.4718, 0.6499], ["O", 0.4245, 0.0884, 0.2405], ["O", 0.673, 0.6566, 0.9613], ["O", 0.3483, 0.0664, 0.4675], ["O", 0.0872, 0.5739, 0.5799], ["Zr", 0.5538, 0.5051, 0.985], ["O", 0.1017, 0.7301, 0.0862], ["O", 0.6965, 0.0515, 0.2199], ["O", 0.6742, 0.0744, 0.503], ["Si", 0.5589, 0.7902, 0.4064], ["O", 0.8874, 0.657, 0.1893], ["O", 0.5254, 0.9249, 0.3712], ["Si", 0.0981, 0.8508, 0.5907], ["O", 0.0116, 0.8514, 0.2494], ["O", 0.1119, 0.3376, 0.6921], ["Zr", 0.7959, 0.7657, 0.5393], ["O", 0.9104, 0.1117, 0.368], ["O", 0.464, 0.4878, 0.2968], ["O", 0.5457, 0.7891, 0.7929], ["O", 0.7234, 0.8654, 0.9042], ["O", 0.8852, 0.1146, 0.7283], ["O", 0.0831, 0.6524, 0.3249], ["Zr", 0.9521, 0.2728, 0.7585], ["O", 0.5857, 0.1456, 0.0228], ["O", 0.9772, 0.7669, 0.5992], ["O", 0.4272, 0.7344, 0.3877], ["O", 0.408, 0.9333, 0.6446], ["O", 0.6353, 0.3323, 0.6868], ["Zr", 0.127, 0.7653, 0.8966], ["Zr", 0.2136, 0.3618, 0.5224], ["Zr", 0.8725, 0.9726, 0.2508], ["Zr", 0.0413, 0.2124, 0.0565], ["O", 0.181, 0.3382, 0.9876], ["O", 0.8015, 0.07, 0.991], ["Si", 0.1059, 0.5582, 0.4325], ["Zr", 0.397, 0.7993, 0.0349], ["O", 0.4411, 0.6337, 0.0954], ["Zr", 0.3964, 0.1268, 0.0538], ["O", 0.6714, 0.7201, 0.3424], ["Zr", 0.5752, 0.1083, 0.3421], ["O", 0.1249, 0.2263, 0.4515], ["O", 0.3446, 0.2939, 0.4204], ["O", 0.0797, 0.1826, 0.8658], ["Si", 0.0155, 0.7148, 0.2086], ["O", 0.3035, 0.822, 0.2015], ["O", 0.6523, 0.0639, 0.7974], ["Zr", 0.961, 0.2839, 0.3543], ["O", 0.9985, 0.8884, 0.8861], ["O", 0.0358, 0.9778, 0.5829], ["O", 0.6191, 0.265, 0.2603], ["O", 0.4611, 0.9661, 0.9991], ["O", 0.8861, 0.2613, 0.5585], ["O", 0.034, 0.628, 0.8492], ["Zr", 0.7149, 0.7001, 0.1517], ["O", 0.6683, 0.519, 0.1519], ["O", 0.4007, 0.211, 0.8823], ["O", 0.1823, 0.8144, 0.7103], ["Zr", 0.8571, 0.9775, 0.841], ["Zr", 0.2548, 0.1866, 0.312], ["Si", 0.3628, 0.0704, 0.6166], ["O", 0.7849, 0.9236, 0.6589], ["O", 0.1058, 0.261, 0.2237], ["O", 0.789, 0.8642, 0.1361], ["O", 0.6059, 0.4685, 0.499], ["O", 0.2385, 0.8892, 0.9807], ["O", 0.8395, 0.9009, 0.4245], ["Zr", 0.7736, 0.4127, 0.5655]]}, "run_times": ["r²SCAN and HSE06 on the channel's crystal in our DFT code (8 atoms): 28 s on 16 vCPUs (AMD EPYC).", "melt, quench and vibrations of the glass with PET-MAD, 6 runs (105 atoms): 1,976 to 2,163 s each on 4 vCPUs (AMD EPYC).", "r²SCAN relaxation of the glass in our DFT code, 6 runs (105 atoms): 172 to 545 s each on 16 vCPUs (AMD EPYC, Intel Xeon).", "levels of the glass in our DFT code, once with HSE06 and twice with dielectric-dependent PBE0, 6 runs (105 atoms): 219 to 463 s each on 16 vCPUs (AMD EPYC, Intel Xeon).", "melt and quench of the insulator on the channel with PET-MAD, 10 runs (235 atoms): 772 to 1,192 s each on 16 vCPUs (AMD EPYC, Intel Xeon).", "r²SCAN relaxation of the stack in our DFT code, 10 runs (235 atoms): 245 to 734 s each on 16 vCPUs (AMD EPYC, Intel Xeon)."]}